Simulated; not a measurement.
{"formula": "AgAu3Zn4", "space_group": "R-3m", "property": "optical response and colour of a metal", "method": {"name": "r²SCAN", "program": "dft", "known_error": "In our tests on 21 metals, its reflectance near 633 nm missed the measured one by 4 percentage points in the median, but by 19 to 28 in copper, TiN and AuAl₂, and in an earlier test by 38 in VN."}, "notes": ["The spectrum is that of independent particles, without local fields or spin–orbit coupling. The free electrons' damping isn't calculated, but taken as 0.1 eV. The transitions between bands are smeared by 0.1 eV, and their lifetimes, which would smooth peaks and dips, are left out.", "A reflectance is a flat surface's at normal incidence, and the colour is that of its mirror reflection in daylight. They and ε are means over polarisations. The film is free-standing and has that mean ε, and the sunlight is AM1.5G. The sphere is far smaller than the wavelength, and a value for a range is a mean over photon energy. The dip is the lowest clear local minimum from 390 to 750 nm, and its place is only rough.", "r²SCAN puts the filled d bands of Au too high, so any transitions from them begin too low, in a true metal by some tenths of an eV.", "The lowest plasmon is taken as the first energy at which ε₁ rises through zero with an ε₂ under 2, or under 5 if that zero is sharp. The strongest peak of energy loss can lie far higher. Over 8 eV ε₁ often grazes zero, so the plasmon can be many eV wide, and another zero could have counted. Its energy hasn't been tested against measurement."], "structure": {"cell": {"a": 4.448, "c": 21.845}, "sites": [["Ag", "3a", 0, 0, 0], ["Au", "3b", 0, 0, 0.5], ["Au", "6c", 0, 0, 0.2543], ["Zn", "6c", 0, 0, 0.1273], ["Zn", "6c", 0, 0, 0.3773]], "relaxed_in": "r²SCAN", "starting_structure": "a calculated one from the Alexandria database"}, "values": {"unscreened_plasma_energy_of_free_electrons_eV": 8.78, "least_unscreened_plasma_energy_over_polarisations_eV": 8.46, "polarisation_of_plasmon_and_onset": "none, as they are those of the mean ε", "lowest_plasmon_eV": 11.54, "interband_onset_eV": null, "reflectance_percent": {"450 nm": 63, "550 nm": 63, "633 nm": 72, "650 nm": 77}, "permittivity_at_633_nm": {"ε1": -11, "ε2": 8.5}, "dip_in_reflectance": {"wavelength_nm": 490, "reflectance_percent": 62}, "interband_ε2": {"0.5 eV": 86, "0.75 eV": 30, "1 eV": 12, "1.25 eV": 6.1, "1.5 eV": 4.1, "2 eV": 8.4, "3 eV": 11, "5 eV": 3.3}, "plasmonic_quality_−ε1/ε2_at_633_nm": 1.3, "colour_CIELAB": {"L*": 84, "a*": 4, "b*": 2, "C*": 4}, "sunlight_absorbed_by_an_opaque_piece_percent": 18, "daylight_through_a_10_nm_film_percent": 32, "width_of_hyperbolic_range_eV": 0.0, "absorption_of_a_small_sphere_in_water_um2_per_um3": {"400 to 700 nm": 18, "700 to 1350 nm": 1.1}, "mean_interband_ε2_from_800_to_2500_nm": 21}, "ground_state": {"method": "r²SCAN", "program": "dft", "energy_above_hull_meV_per_atom": 4, "magnetic_order": "none"}, "notes_on_the_results": {"notes": ["The free electrons' plasma energy is 8.78 eV (8.9 across c and 8.5 along c). The mean ε₁ first rises through zero at 6.52 eV, but with an ε₂ of 3.1 that is too damped to count as a plasmon. With such a loss a zero counts only if its width is under a fifth of its energy, and this one's width is more than that energy. The lowest zero that is sharp, or has little loss, is the plasmon at 11.54 eV.", "Up to 8 eV, the mean ε₂ of the transitions between bands has a local peak of 12 at 2.6 eV. It is already over 1 at 0.3 eV, the lowest energy that is looked at, so no onset is given. A clear window, in which it stays under 1 just above the plasmon, is looked for only where the plasmon lies under 5 eV.", "At 633 nm, depending on the polarisation, it reflects 74% across c and 69% along c, a contrast of 5 points.", "Between 0.5 and 5 eV, a small sphere of it in water absorbs with its most prominent peak at 4.84 eV, where its cross-section for each volume is 136 μm² per μm³ and ε is −2.5 + 3.4i. The sphere's plasmon needs ε₁ near −3.5 and a small ε₂.", "From 6.44 eV to 6.60 eV, ε₁ is negative for one polarisation and positive for another. But to count as hyperbolic it has to be larger in size than ε₂ in both, and no such range is 0.05 eV wide. Within that stretch it comes nearest at 6.49 eV, where ε is −0.06 + 3.0i across c and 0.05 + 3.0i along c."]}, "run_times": {"this_property": ["r²SCAN single point with independent-particle optics (8 atoms, 500 k-points, 103 bands, k·p interpolation between the k-points): 88 s on 4 vCPUs (AMD EPYC)."]}}